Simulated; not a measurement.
{"formula": "NaNbO3", "space_group": "Pbcm", "property": "each d shell's own U and V, and the gap and moments with them", "method": {"name": "linear response for U and V, starting from the crystal as relaxed in r²SCAN", "program": "dft", "settings": {"element": "Nb"}, "run_in": "PBEsol+U+V", "as_run": ["The DFT code calculated U and V by linear response in PBEsol, without spin and with no atom moved, and repeated that until they were self-consistent."], "by_quantity": ["band gap: PBEsol with its own U and V"], "in_general": "U, the repulsion within a d shell, and V, that with the ligands' p shells, come from their occupations' response to shifted levels, self-consistently in PBEsol, on the ground state's structure and magnetic order. A U belongs to its functional and orbitals, here the 2+ ions'. Gaps missed measured ones by 0.7 eV on average. A 3d oxide's valence top can be falsely O p, as in LiCoO₂. The DFT code calculates the states, their responses and each U and V. Our own scripts take means, gaps and orbitals' shares from its outputs, and the middle of any V that it gives only as a range.", "caveats": ["U and V are calculated, but the orbitals on which they act were chosen here partly for giving gaps nearer to some measured ones, perhaps including this crystal's."]}, "notes": ["The DFT code calculated U and V by linear response in PBEsol, without spin and with no atom moved, and repeated that until they were self-consistent."], "values": {"mean_U_by_linear_response_in_eV": 4.42, "mean_V_to_the_ligands_by_linear_response_in_eV": 1.36, "band_gap_by_PBEsol+U+V_in_eV": 3.33, "largest_moment_of_an_atom_by_PBEsol+U+V_in_μB": 0, "d_share_of_the_valence-band_top_by_PBEsol+U+V_in_%": 1}, "structure": {"cell": {"a": 5.503, "b": 5.579, "c": 15.452}, "sites": [["Na", "4c", 0.2582, 0.25, 0], ["Na", "4d", 0.2598, 0.2034, 0.25], ["Nb", "8e", 0.2438, 0.724, 0.1252], ["O", "4c", 0.6827, 0.25, 0], ["O", "4d", 0.1812, 0.7752, 0.25], ["O", "8e", 0.0411, 0.0449, 0.1079], ["O", "8e", 0.4579, 0.0337, 0.6428]], "relaxed_in": "r²SCAN", "starting_structure": "a measured one from the Crystallography Open Database"}, "notes_on_the_results": {"notes": ["U: Nb 4.42 eV. V: Nb–O 1.42 eV at 1.88 Å and 1.28 eV at 2.14 Å, with 1.28 to 1.39 eV at lengths between.", "Raising the d levels of one Nb atom drives electrons out of its shell at 0.376 per eV with the potential held, and at 0.160 once the other electrons have responded. U is roughly the difference of those two rates' reciprocals.", "Occupations of the natural d orbitals, out of 1: Nb, 2.80 electrons, 0.33 × 2, 0.25 × 3 of each spin.", "Band gap: U and V give 3.33 eV, the same U alone gives 2.93 eV, and plain PBEsol gives 2.44 eV.", "Within 0.3 eV of the k-mesh's band edges, the valence band is 98% O p, and the conduction band 93% Nb d and 6% O p. Here d is counted on the 2+ ions' orbitals."]}, "run_times": {"this_calculation": ["PBEsol+U+V self-consistent Hubbard parameters by DFPT with ground states and bands (40 atoms, 4 k-points, 4-point q-mesh): 5.8 min on 32 vCPUs (AMD EPYC)."]}}